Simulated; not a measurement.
{"formula": "La2O3", "space_group": "Ia-3", "property": "spin–orbit splittings at the band edges", "method": {"name": "r²SCAN with spin–orbit coupling", "program": "dft", "known_error": "In our tests on 11 semiconductors with no atom heavier than tellurium, r²SCAN's split-off energies were typically 5% under the measured ones (in Carrier and Wei, arXiv:cond-mat/0403409), while its gaps are usually too narrow, and its spin splittings have had only one test against measurement (Sakano et al., arXiv:1205.3005)."}, "notes": ["The bands, and so the gap, were made self-consistent with spin–orbit coupling, with no atom moved.", "The crystal has an inversion, which with time reversal keeps every level twofold, so no band's spins are split.", "The remaining notes are on the crystal's structure and ground state.", "The gap in r²SCAN is typically 20 to 30% too narrow, by our tests."], "structure": {"cell": {"a": 11.38}, "sites": [["La", "8a", 0, 0, 0], ["La", "24d", 0.2789, 0, 0.25], ["O", "48e", 0.102, 0.1392, 0.6285]], "relaxed_in": "r²SCAN", "starting_structure": "a calculated one from the Materials Project"}, "values": {"r²SCAN_gap_without_the_coupling_eV": 3.88, "r²SCAN_gap_with_the_coupling_eV": 3.87, "valence_top_at": "H", "conduction_bottom_at": "Γ", "valence_spin_splitting_meV": 0, "valence_spin_splitting_coefficient_α_eV_Å": 0, "conduction_spin_splitting_meV": 0, "conduction_spin_splitting_coefficient_α_eV_Å": 0}, "measured": ["Measured on La2O3 (C-form, Ia-3): optical gap 5.6 eV (film, onset of strong absorption, UV absorption edge)."], "ground_state": {"method": "r²SCAN", "program": "dft", "energy_above_hull_meV_per_atom": 0, "magnetic_order": "none"}, "notes_on_the_results": {"notes": ["Without the coupling, neither edge is a threefold level that lies clear of the other bands, so no split-off energy is given."]}, "run_times": {"this_property": ["r²SCAN+SOC single point with band energies (40 atoms, 3×3×3 k-mesh, with a search for the band edges): 10 min on 16 vCPUs (AMD EPYC)."]}}